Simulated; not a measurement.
{"formula": "Li6MoN4", "space_group": "P4_2/nmc", "property": "refractive index and optical absorption", "method": {"name": "r²SCAN by independent particles, moved to HSE06's gap, without excitons, local fields, phonons or spin–orbit coupling", "program": "dft", "known_error": "In our tests on 54 crystals with direct gaps over 1.2 eV, it missed the refractive index measured below the gap by 3% on average, while Abbe numbers were about a quarter too high, and absorption near the edge was often only half the measured."}, "notes": ["The onsets share the error of HSE06's gap. In our tests on 150 semiconductors to which it gave 1 to 4 eV, HSE06 missed the measured gap by 0.3 eV on average, and was up to about 1 eV too narrow in ionic ones.", "Coordinates of k are in the reciprocal axes of the conventional cell.", "The remaining notes are on the crystal's structure and ground state.", "The gap in r²SCAN is typically 20 to 30% too narrow, by our tests."], "structure": {"origin_choice": 2, "cell": {"a": 6.632, "c": 4.881}, "sites": [["Li", "4d", 0.25, 0.25, 0.17], ["Li", "8f", 0.5363, 0.4637, 0.25], ["Mo", "2a", 0.75, 0.25, 0.75], ["N", "8g", 0.25, 0.5086, 0.4486]], "relaxed_in": "r²SCAN", "starting_structure": "a calculated one from the Materials Project"}, "values": {"refractive_index_at_long_wavelengths": 2.27, "electronic_permittivity": 5.13, "refractive_index_at_589_nm": 2.36, "refractive_index_at_589_nm_by_polarisation": {"across c": 2.43, "along c": 2.23}, "birefringence_at_long_wavelengths": 0.171, "birefringence_at_589_nm": 0.196, "abbe_number": 17, "onset_of_direct_absorption_at_1_per_μm_eV": 4.16, "onset_above_band_gap_eV": 0.31, "onset_of_direct_absorption_at_10_per_μm_eV": 4.28, "direct_absorption_at_589_nm_per_μm": 0, "efficiency_of_an_ideal_solar_cell_0.5_μm_thick_by_direct_absorption_percent": 0.0}, "ground_state": {"method": "r²SCAN", "program": "dft", "energy_above_hull_meV_per_atom": 0, "magnetic_order": "none"}, "notes_on_the_results": {"notes": ["Every transition is moved up by 0.75 eV, which makes the least direct gap 3.89 eV, as in HSE06. The band gap in HSE06 is 3.84 eV, and without phonons nothing is absorbed between the two.", "The transition across r²SCAN's least direct gap, at a point near k = (0, 0, 0.2), is forbidden or nearly so: its Kane energy 2|p|²/m is under 0.01 eV. The first transition at that point whose mean Kane energy is 1 eV or more lies 0.40 eV higher.", "Some polarisation reaches 1 per μm at 4.15 eV, and at 4.41 eV all of them do, a spread of 0.26 eV. By axis, it is first reached at 4.15 eV across c and 4.41 eV along c.", "Up to 11 eV, the mean ε₂, smoothed, has peaks of 9.2 at 4.8 eV, 7.5 at 6.0 eV, 8.2 at 7.4 eV and 4.1 at 10.2 eV."]}, "run_times": {"this_property": ["HSE06 single point with band energies (22 atoms, 36 k-points, bands at 7 k-points): 20 s on 16 vCPUs (AMD EPYC).", "r²SCAN single point with independent-particle optics, 2 runs (22 atoms, 72 k-points): 9 s (1 k-point for the optics, 42 empty bands) and 1.8 min (63 empty bands) on 4 vCPUs (AMD EPYC).", "Together these used 13 vCPU-minutes."]}}